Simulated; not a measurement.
{"formula": "K3Ca2NpO6", "space_group": "C2/m", "property": "relaxed structure and formation energy", "method": {"name": "r²SCAN", "program": "dft", "known_error": "On compounds of Pa to Cm in our tests, with or without rVV10, it missed over 50 measured formation enthalpies by 0.07 to 0.08 eV per atom and 147 volumes by 2.2% on average."}, "notes": ["A learned potential took the relaxation's first steps, and DFT finished it. No distortion of lower symmetry was looked for, except any that an order of spins or orbitals brings, so the crystal may be unstable against one.", "The values with spin–orbit coupling rest on a further run, with no atom moved and the spins started along c. All the others leave it out. With Pa to Cm we haven't tested the coupling's effect on the formation energy against measurement, and it can differ much between functionals and between programs.", "The hull is built from a list of measured and predicted phases of these elements, in the same method. Most of those were relaxed by a learned potential and then loosely by DFT, which in a few left the potential's cell as it was.", "In our tests the cohesive energies of Th to Cm missed by up to 1 eV per atom.", "A label such as K1 counts that element's sites, in the structure's order.", "The formation energy is relative to bcc K, fcc Ca, α-Np and O₂ molecules.", "Our list of phases has no other structure of this formula, so none was compared.", "A partly filled 5f shell has several states in r²SCAN, and a calculation can end in one that is up to 0.1 eV per atom above the lowest, with another gap and another ranking of the magnetic orders.", "The moments on neptunium are the spins alone, without the orbital moment, which opposes the spin and is usually as large or larger. The real moments on neptunium, and their order, may be quite different, or they may vanish.", "Neptunium has no stable isotope, so this crystal is radioactive.", "With spin–orbit coupling a gap in r²SCAN is usually too narrow, so it needn't be nearer the real one than the gap without.", "r²SCAN can choose the wrong magnetic order, or give one to a crystal that really has none."], "caution": "Some of these results are doubtful; see the notes after them.", "structure": {"cell": {"a": 6.02, "b": 10.383, "c": 6.465, "beta": 107.85}, "sites": [["K", "2a", 0, 0, 0], ["K", "4g", 0, 0.328, 0], ["Ca", "4h", 0, 0.1667, 0.5], ["Np", "2d", 0, 0.5, 0.5], ["O", "4i", 0.2577, 0, 0.6878], ["O", "8j", 0.2173, 0.3477, 0.6891]], "relaxed_in": "r²SCAN", "before_relaxation": {"source": "a calculated one from the Alexandria database", "space_group": "C2/m", "cell": {"a": 6.061, "b": 10.498, "c": 6.541, "beta": 108.02}, "sites": [["K", "2a", 0, 0, 0], ["K", "4g", 0, 0.3292, 0], ["Ca", "4h", 0, 0.1667, 0.5], ["Np", "2d", 0, 0.5, 0.5], ["O", "4i", 0.26, 0, 0.6876], ["O", "8j", 0.2149, 0.3479, 0.6882]]}}, "values": {"formation_energy_eV_per_atom": -2.743, "energy_above_hull_meV_per_atom": 0, "cohesive_energy_eV_per_atom": 5.09, "band_gap_eV": 1.13, "gap_is_direct": false, "least_direct_gap_eV": 1.19, "density_g_per_cm3": 4.58, "volume_Å3_per_atom": 16.03, "magnetic_order": "ferromagnetic", "kind_of_order_is_decided_in_this_method": false, "net_moment_μB_per_formula_unit": 2.0, "formation_energy_with_spin_orbit_eV_per_atom": -2.757, "band_gap_with_spin_orbit_eV": 1.02, "dimensions_of_bonding": 3, "is_polar": false, "nearest_neighbours_Å": {"Np–O": 2.17, "Ca–O": 2.39, "K–O": 2.71}, "neighbours": {"K1": "6 O (4 at 2.71 and 2 at 2.90 Å) [KO₆ octahedron, angles 71 to 109°]", "K2": "6 O (2 at 2.72, 2 at 2.75 and 2 at 2.86 Å) [KO₆ octahedron, angles 71 to 104°]", "Ca": "6 O (4 at 2.39 and 2 at 2.40 Å) [CaO₆ octahedron, angles 76 to 99°]", "Np": "6 O at 2.17 Å [NpO₆ octahedron, angles 86 to 94°]", "O1": "1 Np at 2.17 Å, 2 Ca at 2.39 Å and 3 K (2 at 2.75 and 1 at 2.90 Å)", "O2": "1 Np at 2.17 Å, 2 Ca at 2.39 and 2.40 Å and 3 K (1 at 2.71, 1 at 2.72 and 1 at 2.86 Å)"}, "shortest_distances_of_other_pairs_Å": {"K–K": 3.41, "Ca–Np": 3.46, "Ca–Ca": 3.46, "K–Ca": 3.64, "K–Np": 3.68}, "lowest_mixture_of_other_formulas": [{"formula": "K3NpO4", "space_group": "P2/c", "share_of_atoms": 0.667, "formation_energy_eV_per_atom": -2.47, "structure_is_from": "Alexandria"}, {"formula": "CaO", "space_group": "Fm-3m", "share_of_atoms": 0.333, "formation_energy_eV_per_atom": -3.219, "structure_is_from": "the Materials Project"}], "energy_above_that_mixture_meV_per_atom": -23}, "notes_on_the_results": {"notes": ["The lowest orders that were compared lie within 1 meV per magnetic atom of each other, so in this method the crystal would order only below about 10 K, if at all, unless other pairs of spins couple more strongly.", "Through its 6 O, Ca shares edges with 3 Ca and 3 Np. Through its 6 O, Np shares edges with 6 Ca. That count leaves out K.", "The relaxed crystal is itself among the listed phases, one from Alexandria.", "The magnetic order is undecided, since the lowest states are too close to rank with confidence.", "The band gap is indirect, from a point near k = (0.51, 0, −0.43) to the zone-boundary point k = (0, 0, 0.5). Both edges of the gap belong to the majority spin. The least direct gap within one spin lies at the zone-boundary point k = (0, 0, 0.5). r²SCAN puts the filled 5f levels of neptunium too high and the empty ones too low, so the real gap may be much wider than r²SCAN's, as it was by 1.5 to 2 eV in our tests of three dioxides. Here k is in the reciprocal axes of the conventional cell."]}, "run_times": {"relaxation_and_ground_state": ["The learned potential PET-OMat, first guess at the structure, which DFT may not use (12 atoms): 11 s on 4 vCPUs (AMD EPYC).", "r²SCAN single point, 10 runs: from 7 s (12 atoms, 32 k-points, light settings) to 43 s (24 atoms, 21 k-points, spin-polarised, light settings) on 4 vCPUs (AMD EPYC), summing to 4.5 min.", "r²SCAN single point, 11 runs (spin-polarised): from 19 s (24 atoms, 18 k-points, light settings) to 56 s (24 atoms, 96 k-points) on 16 vCPUs (AMD EPYC), summing to 6.1 min.", "r²SCAN relaxation (12 atoms, 48 k-points, spin-polarised, 5 steps): 39 s on 16 vCPUs (AMD EPYC).", "r²SCAN single point with band energies, 2 runs (12 atoms, 192 k-points, spin-polarised): 29 s (bands at 27 k-points) and 35 s (bands at 84 k-points) on 16 vCPUs (AMD EPYC).", "r²SCAN single point with band energies (12 atoms, 32 k-points, bands at 16 k-points, spin-polarised): 26 s on 4 vCPUs (AMD EPYC).", "r²SCAN+SOC single point with band energies, 2 runs (12 atoms, 32 k-points): 45 s (bands at 16 k-points) and 3.1 min (with a search for the band edges over many further k-points) on 16 vCPUs.", "Together these used 3.5 vCPU-hours."]}}